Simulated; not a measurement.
{"formula": "KCaScBr6", "space_group": "P-31c", "property": "Bader charges", "method": {"name": "r²SCAN+rVV10, with Bader's analysis of the density", "program": "our DFT code", "known_error": "In our tests on over 100 crystals, our DFT code's and VASP's mean charges of an element differed by 0.01 e in the median, and by about 0.3 e at most, in perchlorates, where our DFT code's match a calculation with all the electrons."}, "notes": ["A Bader charge is not an oxidation state: in a salt it's usually smaller, and in an alloy it also counts how the atoms share the space.", "Our own script averages the atoms' charges, and gives any maximum of the density on a bond between two like atoms of a non-metal or metalloid to those atoms.", "The remaining notes are on the crystal's structure and ground state.", "The gap of a halide in r²SCAN+rVV10 is typically 25 to 35% too narrow, by our tests."], "structure": {"cell": {"a": 7.189, "c": 13.555}, "sites": [["K", "2b", 0, 0, 0], ["Ca", "2c", "1/3", "2/3", 0.25], ["Sc", "2d", "2/3", "1/3", 0.25], ["Br", "12i", 0.0231, 0.38, 0.6348]], "relaxed_in": "r²SCAN+rVV10", "starting_structure": "a calculated one from the Alexandria database"}, "values": {"mean_charges_e": {"K": 0.86, "Ca": 1.56, "Sc": 1.94, "Br": -0.73}, "mean_basin_volumes_Å3": {"K": 22.0, "Ca": 13.7, "Sc": 10.4, "Br": 41.9}}, "ground_state": {"method": "r²SCAN+rVV10", "program": "our DFT code", "energy_above_hull_meV_per_atom": 17, "magnetic_order": "none"}, "run_times": {"this_property": ["Our DFT code, r²SCAN+rVV10 single point with Bader charges (18 atoms, 75 k-points): 8 s on 16 vCPUs (AMD EPYC)."]}}